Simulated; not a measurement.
{"material": "amorphous SiO₂/largely crystalline HfO₂ with an oxide layer of 50% Lu and 50% Mo", "family": "dipole layers between amorphous silica and largely crystalline hafnia", "design": {"dopant": "Lu", "codopant": "Mo", "share": 50}, "added_cations_1e14_per_cm2": {"Lu": 3.63, "Mo": 3.63}, "method": "Learned potentials made this structure. NEP89 quenched the two films, and PET-MAD relaxed them, and then, with every mass set to 25 u, melted the middle of the stack at 5000 K, held it at 3200 K for 4.5 ps, cooled it to 1400 K in 9 ps and then to 100 K, and relaxed it. r²SCAN at 500 eV (PAW, Γ point, dipole correction) then relaxed it for up to 12 steps, towards 0.12 eV/Å. Atoms tagged 0 stayed where the potentials put them, and those tagged 2 moved as one body. The undoped stacks' and crystalline oxides' values were calculated beforehand in the DFT code, with the same PAW files. A threshold shift is the vacuum step of a blank, which is the same stack with a layer of HfO₂, less this stack's.", "check_against_measurements": "This method missed its check: for six elements, differences between mean shifts were 0.32 V off, where 0.25 was allowed and predicting no change gives 0.44. That supports a large change's direction, and not its size. The other quantities are unchecked. No measured shift was compared for Lu. No measured shift was compared for Mo.", "limits": "There is no silicon channel, gate metal or fixed charge, and the layer was put at the interface by hand. The potentials have no explicit long-range electrostatics. PET-MAD's energies favour large dipoles more than r²SCAN's do, so it probably exaggerates differences between layers. The slab's free faces can set its gap. The melt's height is fixed by an assumed volume for each oxide, which the added thickness mostly repeats.", "note": "This is one small glass. Its step scatters from glass to glass by 0.6 to 1.2 V, depending on the layer, so only the mean of many is a prediction. A state's shares are as the DFT code divides it among the atoms, and another division would give other shares.", "zero_of_the_shifts": "The blank only adds HfO₂ to HfO₂, which should shift nothing, yet its vacuum step lies 0.26 ± 0.05 V from that of the stack with no layer, for an unknown cause. So the zero of these shifts is unsure by about that much, and those from the blank were mostly more negative than the measured ones. This layer's mean shift is negative from the blank and positive from the stack with no layer, so the calculation doesn't show which way it moves a threshold.", "threshold_shift_of_all_cells_V": {"mean": -0.122, "standard_error": 0.081, "cells": 127, "mean_from_the_stack_with_no_layer": 0.147}, "r2SCAN": {"vacuum_step_hafnia_less_silica_eV": 0.681, "slab_gap_eV": 2.495, "highest_filled_state_shares": {"O": 0.95, "Si": 0.0, "Hf": 0.05, "Mo": 0.0, "Lu": 0.0}, "lowest_empty_state_shares": {"O": 0.41, "Si": 0.0, "Hf": 0.01, "Mo": 0.56, "Lu": 0.02}, "threshold_shift_V": -2.684, "largest_force_left_eV_per_angstrom": 0.094, "dopants": {"Lu": {"effective_coordination_number": 5.24, "oxygen_bond_angstrom": 2.192, "share_of_its_oxygens_on_Si": 0.17, "share_of_its_oxygens_on_Hf": 0.5}, "Mo": {"effective_coordination_number": 3.98, "oxygen_bond_angstrom": 1.799, "share_of_its_oxygens_on_Si": 0.0, "share_of_its_oxygens_on_Hf": 0.47}}, "Si_O_Si_bridges": 46, "oxygens_on_one_Si": 3, "O_O_bonds": 0}, "structure_from_the_learned_potentials": {"cell_angstrom": [10.5, 10.5, 31.0], "elements": "O O Si O Si Si Si O O O O Si O O O O O O O Si O Si O Si O Si Si O O Si O Si O O O O O Si O O Si O Si Si O O Si O O O O Si Si O O O Si O Si O O O O O O O O Si O Si Si O Hf O O Hf O Hf O O Hf O Hf O O O O O Hf Hf O O Hf O O O O Hf O O Hf O O O O O O O Hf Hf O O O O Hf O Hf O Hf Hf O O Hf Hf Hf O O Hf O O Hf O Hf O O O O Hf O Hf O O O O O O Mo O O O O Lu O O Mo Lu O O Mo O O O O Lu Mo O O Lu O O", "tags": "01110001101101101001010101101101101111000100010111111011000110001001110122111111122221211221121121211211112212212122222112221121222221112211212111111111111111111111111111", "positions_angstrom": [[1.367, 3.552, 9.411], [1.725, 5.037, 11.577], [6.872, 4.89, 9.909], [4.86, 4.376, 12.973], [2.68, 0.043, 7.616], [1.785, 3.06, 7.915], [7.221, 2.867, 6.3], [6.381, 8.414, 11.364], [8.882, 8.659, 11.075], [1.906, 1.447, 7.848], [6.613, 0.715, 14.56], [5.006, 8.33, 12.19], [5.672, 4.278, 9.003], [6.621, 6.598, 19.79], [8.345, 3.949, 18.349], [3.459, 10.0, 8.962], [3.213, 2.525, 13.6], [0.466, 3.497, 6.99], [2.461, 7.602, 8.942], [1.61, 2.556, 13.492], [6.526, 1.433, 5.899], [0.17, 8.028, 13.727], [8.234, 2.994, 7.652], [7.499, 9.415, 10.905], [9.153, 5.465, 6.922], [5.857, 5.578, 12.593], [8.858, 0.963, 12.623], [6.089, 9.77, 7.133], [7.384, 0.211, 12.056], [5.941, 0.503, 13.184], [8.081, 5.749, 9.24], [10.299, 9.445, 11.12], [1.205, 2.526, 11.902], [5.876, 3.805, 6.513], [1.032, 1.3, 14.246], [0.591, 8.8, 12.329], [6.04, 5.772, 10.998], [1.965, 3.574, 10.898], [10.291, 7.312, 8.235], [7.688, 7.738, 7.71], [4.943, 3.433, 7.823], [9.26, 0.184, 13.976], [8.811, 6.591, 8.043], [9.366, 3.856, 6.77], [3.839, 0.305, 6.468], [3.796, 8.318, 11.115], [5.399, 0.698, 6.865], [3.549, 3.185, 11.02], [9.728, 4.91, 12.353], [7.326, 5.049, 13.182], [5.183, 6.983, 13.086], [0.742, 5.217, 12.863], [8.352, 4.073, 12.308], [5.242, 8.067, 8.923], [7.679, 3.817, 10.855], [1.09, 4.044, 13.98], [3.756, 8.474, 9.494], [8.5, 3.417, 5.38], [6.584, 8.789, 8.3], [5.377, 1.789, 12.381], [1.022, 6.632, 13.55], [1.533, 9.385, 7.319], [3.312, 3.668, 7.613], [7.314, 9.8, 9.349], [4.972, 9.715, 13.032], [0.505, 9.265, 9.712], [5.182, 1.82, 8.055], [0.174, 0.13, 14.942], [8.624, 2.541, 12.851], [4.277, 2.962, 12.472], [1.046, 8.33, 8.498], [9.851, 0.51, 11.421], [8.396, 9.666, 24.085], [4.898, 0.602, 25.613], [7.4, 8.414, 16.26], [4.85, 0.185, 20.244], [1.449, 9.387, 21.948], [4.792, 5.396, 20.282], [8.052, 9.699, 18.246], [4.88, 9.402, 21.93], [10.115, 2.739, 21.446], [10.143, 5.534, 23.804], [1.391, 4.415, 24.089], [3.146, 0.278, 23.801], [3.144, 5.525, 23.795], [5.377, 8.112, 17.8], [10.146, 0.283, 23.793], [4.852, 4.157, 21.984], [1.436, 5.381, 20.252], [6.645, 7.001, 25.186], [1.393, 0.6, 25.614], [1.386, 4.144, 21.961], [1.372, 0.132, 20.218], [1.391, 3.042, 25.564], [1.497, 5.471, 18.022], [10.491, 3.843, 19.794], [4.89, 3.044, 25.568], [8.41, 5.303, 19.818], [3.143, 3.0, 23.607], [3.156, 4.108, 20.032], [6.681, 2.705, 21.526], [8.392, 5.854, 25.62], [0.76, 9.123, 14.805], [3.143, 6.604, 19.944], [3.118, 9.424, 19.953], [1.336, 1.597, 21.623], [10.144, 8.257, 23.607], [6.644, 8.255, 23.603], [6.642, 7.872, 21.562], [10.145, 7.004, 25.192], [4.894, 5.852, 25.609], [8.358, 6.836, 21.635], [10.146, 3.007, 23.606], [8.426, 4.133, 21.682], [3.145, 6.999, 25.182], [3.144, 8.251, 23.598], [10.146, 1.75, 25.187], [6.646, 0.282, 23.796], [6.645, 1.748, 25.191], [3.134, 2.76, 21.5], [3.268, 3.116, 17.266], [8.396, 0.6, 25.613], [1.394, 9.665, 24.085], [3.145, 1.748, 25.192], [10.12, 7.873, 21.472], [6.36, 3.973, 19.973], [8.394, 8.296, 25.559], [3.127, 8.034, 21.448], [4.894, 8.293, 25.557], [8.396, 3.042, 25.561], [4.894, 4.411, 24.088], [6.645, 5.53, 23.797], [8.395, 4.417, 24.091], [10.065, 0.469, 16.351], [8.395, 1.565, 21.766], [1.386, 6.855, 21.708], [1.397, 8.294, 25.558], [4.896, 9.665, 24.085], [3.188, 1.39, 19.952], [8.382, 0.014, 20.274], [1.397, 5.853, 25.615], [9.933, 1.296, 19.831], [6.64, 3.003, 23.61], [10.131, 6.407, 19.92], [8.331, 9.362, 21.941], [8.078, 6.6, 17.824], [7.013, 8.103, 18.216], [4.958, 5.143, 18.024], [4.897, 6.836, 21.742], [10.177, 9.316, 20.065], [7.953, 1.694, 17.249], [9.846, 2.347, 17.961], [5.951, 5.927, 15.546], [10.34, 5.869, 15.895], [4.772, 4.859, 16.315], [6.473, 2.738, 18.149], [1.457, 0.977, 18.246], [3.03, 5.277, 15.673], [1.261, 4.96, 16.399], [5.584, 3.332, 16.083], [0.66, 3.331, 16.524], [9.156, 7.671, 14.057], [4.893, 0.919, 18.157], [8.157, 6.617, 15.616], [3.154, 1.399, 17.605], [4.92, 1.609, 21.712], [3.089, 0.605, 16.109], [7.942, 10.496, 16.119], [6.719, 1.304, 19.915], [6.541, 9.16, 19.985]]}, "structure_after_r2SCAN": {"cell_angstrom": [10.5, 10.5, 31.0], "elements": "O O Si O Si Si Si O O O O Si O O O O O O O Si O Si O Si O Si Si O O Si O Si O O O O O Si O O Si O Si Si O O Si O O O O Si Si O O O Si O Si O O O O O O O O Si O Si Si O Hf O O Hf O Hf O O Hf O Hf O O O O O Hf Hf O O Hf O O O O Hf O O Hf O O O O O O O Hf Hf O O O O Hf O Hf O Hf Hf O O Hf Hf Hf O O Hf O O Hf O Hf O O O O Hf O Hf O O O O O O Mo O O O O Lu O O Mo Lu O O Mo O O O O Lu Mo O O Lu O O", "tags": "01110001101101101001010101101101101111000100010111111011000110001001110122111111122221211221121121211211112212212122222112221121222221112211212111111111111111111111111111", "positions_angstrom": [[1.367, 3.552, 9.411], [1.696, 4.987, 11.605], [6.882, 4.873, 9.921], [4.795, 4.328, 12.945], [2.68, 0.043, 7.616], [1.785, 3.06, 7.915], [7.221, 2.867, 6.3], [6.363, 8.383, 11.346], [8.86, 8.603, 11.022], [1.906, 1.447, 7.848], [6.591, 0.703, 14.556], [5.002, 8.288, 12.198], [5.672, 4.278, 9.003], [6.289, 6.69, 19.81], [8.029, 4.005, 18.402], [3.459, 10.0, 8.962], [3.157, 2.436, 13.574], [0.466, 3.497, 6.99], [2.461, 7.602, 8.942], [1.547, 2.485, 13.49], [6.526, 1.433, 5.899], [0.089, 7.972, 13.764], [8.234, 2.994, 7.652], [7.485, 9.385, 10.908], [9.153, 5.465, 6.922], [5.828, 5.512, 12.6], [8.836, 0.905, 12.625], [6.089, 9.77, 7.133], [7.357, 0.168, 12.048], [5.92, 0.469, 13.188], [8.081, 5.749, 9.24], [10.273, 9.397, 11.125], [1.164, 2.468, 11.886], [5.876, 3.805, 6.513], [0.925, 1.246, 14.227], [0.522, 8.731, 12.343], [6.041, 5.732, 11.006], [1.933, 3.534, 10.918], [10.291, 7.312, 8.235], [7.688, 7.738, 7.71], [4.943, 3.433, 7.823], [9.21, 0.097, 13.95], [8.811, 6.591, 8.043], [9.366, 3.856, 6.77], [3.839, 0.305, 6.468], [3.797, 8.305, 11.106], [5.399, 0.698, 6.865], [3.513, 3.121, 11.007], [9.701, 4.857, 12.344], [7.274, 4.941, 13.173], [5.172, 6.932, 13.073], [0.705, 5.164, 12.895], [8.334, 4.014, 12.306], [5.242, 8.067, 8.923], [7.697, 3.783, 10.824], [1.045, 3.972, 13.983], [3.756, 8.474, 9.494], [8.5, 3.417, 5.38], [6.584, 8.789, 8.3], [5.348, 1.741, 12.363], [0.955, 6.587, 13.56], [1.533, 9.385, 7.319], [3.312, 3.668, 7.613], [7.314, 9.8, 9.349], [4.965, 9.672, 13.035], [0.505, 9.265, 9.712], [5.182, 1.82, 8.055], [0.088, 0.075, 14.971], [8.6, 2.482, 12.831], [4.231, 2.9, 12.468], [1.046, 8.33, 8.498], [9.81, 0.457, 11.403], [8.04, 9.707, 24.174], [4.542, 0.642, 25.701], [7.254, 8.415, 16.314], [4.5, 0.235, 20.338], [1.102, 9.426, 22.032], [4.454, 5.426, 20.366], [7.771, 9.696, 18.355], [4.538, 9.444, 22.002], [9.763, 2.784, 21.557], [9.788, 5.575, 23.892], [1.036, 4.456, 24.178], [2.79, 0.319, 23.889], [2.788, 5.566, 23.883], [5.146, 8.162, 17.723], [9.79, 0.324, 23.881], [4.52, 4.193, 22.061], [1.103, 5.419, 20.359], [6.29, 7.042, 25.274], [1.038, 0.641, 25.702], [1.035, 4.18, 22.045], [1.015, 0.173, 20.341], [1.036, 3.083, 25.652], [1.247, 5.413, 18.139], [10.153, 3.878, 19.88], [4.535, 3.084, 25.656], [8.091, 5.361, 19.886], [2.788, 3.04, 23.696], [2.83, 4.14, 20.126], [6.336, 2.763, 21.618], [8.037, 5.894, 25.708], [0.692, 9.074, 14.821], [2.803, 6.648, 20.034], [2.772, 9.473, 20.038], [0.994, 1.635, 21.733], [9.789, 8.297, 23.695], [6.289, 8.296, 23.691], [6.291, 7.934, 21.64], [9.79, 7.045, 25.28], [4.539, 5.893, 25.697], [7.997, 6.874, 21.679], [9.79, 3.048, 23.694], [8.087, 4.171, 21.766], [2.79, 7.039, 25.27], [2.789, 8.292, 23.687], [9.791, 1.791, 25.276], [6.291, 0.323, 23.884], [6.29, 1.789, 25.279], [2.789, 2.797, 21.601], [2.815, 3.238, 17.299], [8.04, 0.641, 25.702], [1.039, 9.706, 24.173], [2.79, 1.789, 25.28], [9.778, 7.906, 21.569], [6.04, 4.034, 20.044], [8.039, 8.336, 25.647], [2.785, 8.073, 21.536], [4.538, 8.334, 25.645], [8.041, 3.083, 25.649], [4.539, 4.451, 24.177], [6.29, 5.57, 23.886], [8.04, 4.458, 24.179], [9.927, 0.414, 16.356], [8.041, 1.605, 21.865], [1.05, 6.897, 21.808], [1.042, 8.335, 25.646], [4.541, 9.705, 24.173], [2.832, 1.435, 20.035], [8.046, 0.068, 20.371], [1.041, 5.894, 25.703], [9.602, 1.334, 19.957], [6.284, 3.044, 23.698], [9.816, 6.447, 20.018], [7.954, 9.402, 22.013], [7.875, 6.655, 17.965], [6.723, 8.125, 18.313], [4.665, 5.231, 18.091], [4.57, 6.87, 21.807], [9.834, 9.355, 20.172], [7.739, 1.674, 17.379], [9.592, 2.446, 18.105], [5.86, 5.866, 15.628], [10.297, 5.915, 15.944], [4.58, 4.904, 16.39], [6.217, 2.738, 18.238], [1.088, 1.11, 18.367], [2.859, 5.312, 15.72], [1.116, 4.893, 16.511], [5.277, 3.309, 16.235], [0.29, 3.347, 16.526], [9.076, 7.607, 14.09], [4.514, 1.055, 18.244], [8.063, 6.636, 15.775], [2.774, 1.52, 17.726], [4.574, 1.651, 21.792], [2.677, 0.666, 16.257], [7.825, 10.483, 16.229], [6.378, 1.344, 20.002], [6.164, 9.202, 20.022]]}, "run_times": ["melt and quench of 2 cells with the learned potential PET-MAD, 64 runs (170 atoms): 2,502 to 6,261 s each on 4 vCPUs (AMD EPYC, Intel Xeon).", "r²SCAN relaxation, 128 runs (170 atoms): 121 to 1,230 s each on 16 vCPUs (AMD EPYC, Intel Xeon).", "HSE06 single point, 4 runs (170 atoms): 420 to 879 s each on 16 vCPUs (AMD EPYC)."]}